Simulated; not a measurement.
{"formula": "NiCu5Zn6", "space_group": "Cmmm", "property": "electric field gradients and quadrupole couplings", "method": {"name": "r²SCAN", "program": "dft", "known_error": "In our tests on 74 crystals, 83 quadrupole couplings of various elements lay typically 10% from the measured ones, and within 25% four times in five, though small ones can be far off."}, "caution": "Some of these results are doubtful; see the notes after them.", "structure": {"cell": {"a": 4.131, "b": 12.415, "c": 5.75}, "sites": [["Ni", "2a", 0, 0, 0], ["Cu", "2d", 0, 0, 0.5], ["Cu", "4i", 0, 0.3329, 0], ["Cu", "4j", 0, 0.3311, 0.5], ["Zn", "4l", 0, 0.5, 0.2465], ["Zn", "8n", 0, 0.1641, 0.2472]], "relaxed_in": "r²SCAN", "starting_structure": "a calculated one from the Alexandria database"}, "values": {"sites": null}, "ground_state": {"method": "r²SCAN", "program": "dft", "energy_above_hull_meV_per_atom": 6, "magnetic_order": "none"}, "notes_on_the_results": {"notes": ["The gradients are for atoms at rest. Vzz is the tensor's principal value of largest size, in 10²¹ V/m², and η its asymmetry. C_Q is the size of eQVzz/h, for ⁶³Cu, which has spin 3/2 and Q = −220 mb (Stone, IAEA, INDC(NDS)-0833, 2021). A site's number counts its element's sites in the structure's order. None is given as a value, since a gradient at Cu didn't settle.", "At Cu1, Vzz = −1.64 along c and η = 0.07, so ⁶³Cu has C_Q = 8.75 MHz and its NQR line at 4.38 MHz. A coarser mesh of k-points changes it by 10%.", "At Cu2, Vzz = +0.41 along c and η = 0.68, so ⁶³Cu has C_Q = 2.16 MHz and its NQR line at 1.16 MHz. A coarser mesh of k-points changes it by 8%.", "The gradient at Cu3 didn't settle, since its Vzz of about +0.07 changes by 0.04 on a coarser mesh of k-points.", "By Löwdin's projections, Cu1's d orbitals hold 9.82 electrons, and dxy + dx²−y² − (dxz + dyz)/2 − dz² is 0.00, with z along the axis of Vzz; Cu2's d orbitals hold 9.82 electrons, and dxy + dx²−y² − (dxz + dyz)/2 − dz² is 0.00, with z along the axis of Vzz. These counts move charge from anions to cations, so they compare only between sites with like neighbours, and to about 0.03 electron. A positive imbalance makes Vzz more positive, but uneven p orbitals, which aren't counted, often outweigh it.", "Vzz at other sites: Ni +0.45 (with η = 0.85, so of unsure sign), Zn1 −1.26 (with η = 0.99, so of unsure sign), Zn2 −1.13. Vzz at Ni is unsure, since it changes much with the k-points.", "At another element's site that isn't called unsure, a coarser mesh of k-points may change the gradient by up to a quarter, or by 0.04 × 10²¹ V/m² where it is small.", "The remaining notes are on the crystal's structure and ground state.", "The crystal's relaxation moved far from the starting structure.", "The crystal's relaxation began in space group C2/m with 12 atoms in the primitive cell, and ended within 0.03 Å of the higher symmetry of space group Cmmm."]}, "run_times": {"this_property": ["r²SCAN single point with electric field gradients (12 atoms, 1,344 k-points): 33 s on 16 vCPUs (Intel Xeon).", "r²SCAN single point with electric field gradients (12 atoms, 576 k-points): 62 s on 4 vCPUs (Intel Xeon).", "r²SCAN single point (12 atoms, 600 k-points): 1.7 min on 4 vCPUs (Intel Xeon).", "Together these used 20 vCPU-minutes."]}}